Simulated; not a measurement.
{"formula": "Na3Y3TeS8", "space_group": "R-3m", "property": "electric field gradients and quadrupole couplings", "method": {"name": "r²SCAN", "program": "dft", "known_error": "In our tests on 74 crystals, 83 quadrupole couplings of various elements lay typically 10% from the measured ones, and within 25% four times in five, though small ones can be far off."}, "notes": ["The gradients are for atoms at rest. Vzz is the tensor's principal value of largest size. A coupling is the size of eQVzz/h, for the isotope's tabulated quadrupole moment Q (Stone, IAEA, INDC(NDS)-0833, 2021). A site's number counts its element's sites in the structure's order.", "Spin–orbit coupling is left out, which can move the gradients at and beside Te. In our tests it moved some heavy elements' by next to nothing, and Bi's in Bi₂Se₃ by over half.", "The remaining notes are on the crystal's structure and ground state.", "The gap in r²SCAN is typically 20 to 30% too narrow, by our tests."], "structure": {"cell": {"a": 7.916, "c": 19.947}, "sites": [["Na", "9d", 0.5, 0, 0.5], ["Y", "9e", 0.5, 0, 0], ["Te", "3a", 0, 0, 0], ["S", "6c", 0, 0, 0.2577], ["S", "18h", 0.1621, 0.8379, 0.0744]], "relaxed_in": "r²SCAN", "starting_structure": "a calculated one from the Alexandria database"}, "values": {"sites": {"Na": {"Vzz_1e21_V_per_m2": -0.189, "asymmetry": 0.06, "Vzz_axis": "at 47° to its shortest bond (to S)", "isotope": "23Na", "quadrupole_coupling_size_MHz": 0.476, "highest_NQR_line_MHz": 0.238}, "Y": {"Vzz_1e21_V_per_m2": 2.66, "asymmetry": 0.13}, "Te": {"Vzz_1e21_V_per_m2": -4.81, "asymmetry": 0.0}, "S1": {"Vzz_1e21_V_per_m2": 0.24, "asymmetry": 0.0, "isotope": "33S", "quadrupole_coupling_size_MHz": 0.399, "highest_NQR_line_MHz": 0.2}, "S2": {"Vzz_1e21_V_per_m2": 10.5, "asymmetry": 0.0, "isotope": "33S", "quadrupole_coupling_size_MHz": 17.6, "highest_NQR_line_MHz": 8.78}}}, "ground_state": {"method": "r²SCAN", "program": "dft", "energy_above_hull_meV_per_atom": 17, "magnetic_order": "none"}, "notes_on_the_results": {"notes": ["Among the atoms of Na, Vzz lies along 3 different directions."]}, "run_times": {"this_property": ["r²SCAN single point with electric field gradients (15 atoms, 5×5×5 k-mesh): 23 s on 4 vCPUs (Intel Xeon)."]}}